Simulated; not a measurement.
{"formula": "WMnRu2", "space_group": "Fm-3m", "property": "optical response and colour of a metal", "method": {"name": "r²SCAN", "program": "dft", "known_error": "In our tests on 21 metals, its reflectance near 633 nm missed the measured one by 4 percentage points in the median, but by 19 to 28 in copper, TiN and AuAl₂, and in an earlier test by 38 in VN."}, "notes": ["The spectrum is that of independent particles, without local fields or spin–orbit coupling. The free electrons' damping isn't calculated, but taken as 0.1 eV. The transitions between bands are smeared by 0.1 eV, and their lifetimes, which would smooth peaks and dips, are left out.", "A reflectance is a flat surface's at normal incidence, and the colour is that of its mirror reflection in daylight. They and ε are means over polarisations. The film is free-standing and has that mean ε, and the sunlight is AM1.5G. The sphere is far smaller than the wavelength, and a value for a range is a mean over photon energy.", "These are the figures of the magnetic order that is given, and can change much with that order. The plasma energy and colour can be far off if the moments are false.", "The lowest plasmon is taken as the first energy at which ε₁ rises through zero with an ε₂ under 2, or under 5 if that zero is sharp. The strongest peak of energy loss can lie far higher. Over 8 eV ε₁ often grazes zero, so the plasmon can be many eV wide, and another zero could have counted. Its energy hasn't been tested against measurement.", "The remaining notes are on the crystal's structure and ground state.", "r²SCAN can give a metal moments that are too large, or that the real one lacks, and can choose the wrong order."], "values": {"unscreened_plasma_energy_of_free_electrons_eV": 3.66, "lowest_plasmon_eV": 10.15, "interband_onset_eV": null, "reflectance_percent": {"450 nm": 65, "550 nm": 62, "633 nm": 60, "650 nm": 60}, "permittivity_at_633_nm": {"ε1": 25, "ε2": 39}, "interband_ε2": {"0.5 eV": 32, "0.75 eV": 30, "1 eV": 32, "1.25 eV": 27, "1.5 eV": 27, "2 eV": 39, "3 eV": 36, "5 eV": 14}, "colour_CIELAB": {"L*": 83, "a*": 0, "b*": -3, "C*": 3}, "sunlight_absorbed_by_an_opaque_piece_percent": 41, "daylight_through_a_10_nm_film_percent": 9, "absorption_of_a_small_sphere_in_water_um2_per_um3": {"400 to 700 nm": 5.7, "700 to 1350 nm": 2.6}, "mean_interband_ε2_from_800_to_2500_nm": 29}, "structure": {"cell": {"a": 6.122}, "sites": [["W", "4a", 0, 0, 0], ["Mn", "4b", 0.5, 0.5, 0.5], ["Ru", "8c", 0.25, 0.25, 0.25]], "relaxed_in": "r²SCAN", "starting_structure": "a calculated one from the Alexandria database"}, "ground_state": {"method": "r²SCAN", "program": "dft", "energy_above_hull_meV_per_atom": 0, "magnetic_order": "ferromagnetic"}, "notes_on_the_results": {"notes": ["The mean ε₁ first rises through zero at 0.53 eV, but with an ε₂ of 40 that is too damped to count as a plasmon. The lowest zero that is sharp, or has little loss, is the plasmon at 10.15 eV.", "Up to 8 eV, the mean ε₂ of the transitions between bands has a local peak of 45 at 2.7 eV. It is already over 1 at 0.3 eV, the lowest energy that is looked at, so no onset is given. A clear window, in which it stays under 1 just above the plasmon, is looked for only where the plasmon lies under 5 eV.", "The absorption of a small sphere of it in water has no strong, clear peak between 0.5 and 5 eV, but rises to 36 μm² per μm³ by 5 eV. The sphere's plasmon needs ε₁ near −3.5 and a small ε₂."]}, "run_times": {"this_property": ["r²SCAN single point with independent-particle optics (4 atoms, 16×16×16 k-mesh, 72 bands, k·p interpolation between the k-points, spin-polarised): 1.8 min on 4 vCPUs (Intel Xeon)."]}}